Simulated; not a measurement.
{"formula": "Ba", "space_group": "Im-3m", "property": "sound speeds, the Debye temperature, and rough estimates of the thermal conductivity", "method": {"name": "Christoffel's equation for sound, starting from the crystal as relaxed in MS2", "program": "VASP 6.6.1", "run_in": "MS2", "by_quantity": ["Debye temperature, longitudinal speed of sound, transverse speed of sound: MS2, from the elastic constants"], "in_general": "The elastic constants, from strained cells in the ground state's own method, give the speeds and the Debye temperature. Cahill's model gives the conductivity of a glass, and Slack's formula a rough one for the crystal, with no scattering calculated and the anharmonicity guessed from Poisson's ratio. In our test on 51 measured crystals, with r²SCAN's elastic constants, Slack's was typically off by a factor of 2.6, either way. The ground state's own program gives the stresses. Our own scripts fit the elastic constants to them, and apply the published formulas."}, "values": {"longitudinal_sound_speed_of_a_polycrystal_in_km/s": 2.12, "shear_sound_speed_of_a_polycrystal_in_km/s": 1.27, "Debye_mean_of_the_sound_speeds_in_km/s": 1.35, "highest_sound_speed_in_any_direction_in_km/s": 2.47, "lowest_sound_speed_in_any_direction_in_km/s": 0.84, "acoustic_impedance_of_a_polycrystal_in_MRayl": 7.6, "Debye_temperature_from_the_elastic_constants_in_K": 101, "least_lattice_thermal_conductivity_at_300_K_by_Cahill's_model_in_W/(m_K)": 0.16, "lattice_thermal_conductivity_at_300_K_by_Slack's_formula_in_W/(m_K)": null}, "structure": {"cell": {"a": 5.03}, "sites": [["Ba", "2a", 0, 0, 0]], "relaxed_in": "MS2", "starting_structure": "a measured one from the Crystallography Open Database"}, "notes_on_the_results": {"notes": ["Sound, from the elastic constants by VASP's MS2: in a polycrystal 2.12 km/s lengthwise and 1.27 in shear, from a bulk modulus of 8.4 GPa, a shear modulus of 5.8 GPa and a density of 3.58 g/cm³. Its acoustic impedance is 7.6 MRayl.", "The three waves' speeds in km/s are 1.81, 1.68 and 1.68 along a. Over all directions they range from 0.84 to 2.47.", "Debye temperature: 101 K, from a mean speed of 1.35 km/s, which is over the single crystal's directions and weights the slowest waves most.", "Cahill's model gives 0.16 W/(m K) at 300 K for the conductivity that its lattice would have as a glass, which is roughly the least that it could have.", "In MS2 it is a metal, whose electrons carry and scatter heat, so Slack's estimate is left out."]}, "run_times": {"this_calculation": ["The learned potential PET-OMat, finite-difference Hessian to precondition DFT's relaxation, 2 runs (1 atom): 1 s each on 4 vCPUs (AMD EPYC).", "VASP, MS2 relaxation in a fixed cell for the elastic constants, 2 runs (1 atom, 19×19×19 k-mesh, 1 step): 71 s to 13 min each on 16 vCPUs (AMD EPYC).", "Together these used 3.9 vCPU-hours."]}}